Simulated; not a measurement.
{"formula": "U2Mn3Si5", "space_group": "P4/mnc", "property": "altermagnetism and spin splitting", "method": {"name": "r²SCAN", "program": "The DFT code and BoltzTraP2 26.3.1", "known_error": "Its classing of a given order agreed with a second analysis for all 137 antiferromagnets in our tests, and r²SCAN overstated the largest splitting by 40% in the one metal that we set against photoemission (Yang et al., arXiv:2405.12575)."}, "notes": ["The remaining notes are on the crystal's structure and ground state.", "A partly filled 5f shell has several states in r²SCAN, and a calculation can end in one that is up to 0.1 eV per atom above the lowest, with another gap and another ranking of the magnetic orders. In our tests, r²SCAN's volumes for metals with moments on uranium ran from 4% too small to 7% too large.", "The moments on uranium are the spins alone, without the orbital moment, which opposes the spin and is usually as large or larger. The real moments on uranium, and their order, may be quite different, and in many such metals they vanish.", "DFT can miss strong correlation in the 5f bands of uranium, so the real states at the Fermi level may be quite different.", "r²SCAN can give a metal moments that are too large, or that the real one lacks, and can choose the wrong order."], "caution": "The crystal's structure or ground state is in some doubt; see the notes after the results.", "values": {"is_altermagnet": true, "largest_spin_moment_within_a_sphere_μB": 2.18, "wave_type": "d", "mean_splitting_in_the_top_1_eV_of_filled_states_eV": 0.015, "mean_splitting_in_the_bottom_1_eV_of_empty_states_eV": 0.023, "largest_splitting_in_those_filled_states_eV": 0.127, "largest_spin_polarisation_of_a_current_percent": 39, "is_clearly_below_other_sorts_of_order": false, "best_other_order_less_best_altermagnet_meV_per_magnetic_atom": 0.5}, "structure": {"cell": {"a": 10.697, "c": 5.397}, "sites": [["U", "8h", 0.0701, 0.2357, 0], ["Mn", "4d", 0, 0.5, 0.25], ["Mn", "8h", 0.3581, 0.6263, 0], ["Si", "4e", 0, 0, 0.2494], ["Si", "8g", 0.1771, 0.6771, 0.25], ["Si", "8h", 0.1841, 0.4801, 0]], "relaxed_in": "r²SCAN", "starting_structure": "a calculated one from the Materials Project"}, "ground_state": {"method": "r²SCAN", "program": "dft", "energy_above_hull_meV_per_atom": 0, "magnetic_order": "antiferromagnetic", "kind_of_order_is_decided_in_this_method": false}, "notes_on_the_results": {"notes": ["In the calculated order, spins are parallel out to 2.70 Å, and opposed in all of the Mn2–Mn2 pairs at 2.87 Å and in all of the Mn2–U pairs at 3.04 Å. An element's sites are numbered as they come in the structure. The real crystal's pattern can be another.", "It is an altermagnet, of d-wave type. No translation or inversion takes one spin's atoms to the other's, but a fourfold rotation does. So the two spins' bands are split, with a sign that changes across two surfaces through Γ. Of the orders that were searched, the best that isn't an altermagnet lies within 4 meV per U or Mn atom of it, which is too close to rank. That compares the best order of each sort on the structure and k-points of the search's rougher runs, and so leaves out what each gains by relaxing. An order that alternates from cell to cell is no altermagnet. For each of the 5 distinct ways to double the cell, the one that is most like this order was also run, with no atom moved from this order's own relaxed structure. The lowest of those, which alternates across the (100) planes, lies 16 meV per U or Mn atom higher. The energy that is given for the best other order counts the lowest of the doubled cells too.", "The splittings leave out spin–orbit coupling, and are between each band and the same band of the other spin at its k-point. A mean splitting is over a mesh of 251 k-points that is skewed to keep off the planes where symmetry allows no splitting. The largest splitting found in the top 1 eV of the filled states is 0.13 eV, between 0.00 and +0.13 eV from the Fermi level, at a point near k = (0.2, 0.2, 0). Bands are paired in order of energy, which understates a splitting where they cross. By BoltzTraP2, at 300 K and with one relaxation time for both spins, a current is polarised by up to 39%, one way along [1 1 0] and the other way along [1 −1 0]. Here k is in the reciprocal axes of the conventional cell.", "The remaining notes are on the crystal's structure and ground state.", "The magnetic order is undecided, since the lowest states are too close to rank with confidence."]}, "run_times": {"this_property": ["r²SCAN single point with band energies (40 atoms, 160 k-points, bands at 125 k-points, spin-polarised): 3.2 min on 16 vCPUs (Intel Xeon).", "BoltzTraP2, band interpolation and Boltzmann transport for one spin (40 atoms, 26 bands, 72 irreducible k-points): 3 s on 16 vCPUs (AMD EPYC).", "r²SCAN single point, 6 runs (spin-polarised): from 78 s (40 atoms, 64 k-points) to 9.6 min (80 atoms, 32 k-points) on 16 vCPUs, summing to 26 min.", "Together these used 7.7 vCPU-hours."]}}